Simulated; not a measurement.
{"formula": "Rb2Mn2C12O12·2H2O", "space_group": "P2_1/c", "property": "orbital make-up of the electronic states", "method": {"name": "r²SCAN+rVV10, with Löwdin's projections of the states", "program": "our DFT code", "known_error": "In our tests on 61 crystals, our DFT code and VASP agreed within 0.05 eV on a centre and 1 point on a share nine times in ten, but another choice of orbitals often changes a share by 10 to 60% of itself, and typically moves a centre by 0.1 eV, or by 0.3 for an early metal's d and 0.7 for a metal's p."}, "notes": ["Our DFT code projects the states on free atoms' orbitals, made orthogonal by Löwdin's method, and our own script averages over energy, so counts and shares are approximate.", "A shell's centre is the mean energy of the middle 80% of its filled states, over all its element's atoms, and its marks are the means around their 10% and 90% points. Its count includes its share of the bonds, so a formally empty shell has one too.", "Energies are from the valence-band top, and states are counted down to −12 eV, or −17 for Rb 4p. A shell may have gaps between its marks, so its centre is a mean and needn't be a level. Weight in a distant band can pull a mark far out, and the centre too.", "The shares of the highest filled and the lowest empty state are means over any states that are degenerate with them. Those within 0.3 eV can differ, since a flatter band nearby can outweigh that state.", "The rest of the states lies in shells that aren't named, such as most elements' outer s, or in no orbital, as between the atoms. Most metals' empty p shells aren't projected on, so their neighbours' counts and shares take in part of that weight.", "These states are calculated without spin–orbit coupling, which would split Rb 4p.", "The remaining notes are on the crystal's structure and ground state.", "Without a U, the gap in r²SCAN+rVV10 of a compound with moments on an open d shell can be several times too narrow.", "r²SCAN+rVV10 can choose the wrong magnetic order, or give one to a crystal that really has none."], "caution": "Some of these results are doubtful; see the notes after them.", "values": {"filled_shells": {"Rb 4p": {"electrons_per_atom": 6.0, "centre_eV": -10.26, "lower_mark_eV": -10.4, "upper_mark_eV": -9.4}, "Mn 3d": {"electrons_per_atom": 5.2, "centre_eV": -1.74, "lower_mark_eV": -4.8, "upper_mark_eV": -0.2}, "H 1s": {"electrons_per_atom": 0.4, "centre_eV": -9.15, "lower_mark_eV": -10.0, "upper_mark_eV": -6.0}, "C 2p": {"electrons_per_atom": 2.1, "centre_eV": -6.57, "lower_mark_eV": -10.3, "upper_mark_eV": -2.4}, "O 2p": {"electrons_per_atom": 4.8, "centre_eV": -4.97, "lower_mark_eV": -8.9, "upper_mark_eV": -2.2}}, "shares_within_0.3_eV_of_the_valence_band_top_percent": {"Mn 3d": 63, "O 2p": 27, "C 2p": 5, "the rest": 5}, "shares_within_0.3_eV_of_the_conduction_band_bottom_percent": {"C 2p": 72, "O 2p": 21, "Mn 3d": 2, "the rest": 4}, "shares_of_the_highest_filled_state_percent": {"Mn 3d": 62, "O 2p": 28, "C 2p": 5, "the rest": 4}, "shares_of_the_lowest_empty_state_percent": {"C 2p": 73, "O 2p": 20, "Mn 3d": 2, "H 1s": 1, "the rest": 5}}, "structure": {"cell": {"a": 8.369, "b": 10.937, "c": 9.347, "beta": 118.32}, "sites": [["Rb", "4e", 0.1247, 0.1785, 0.1326], ["Mn", "4e", 0.4178, 0.5985, 0.6817], ["H", "4e", 0.3808, 0.1093, 0.4828], ["H", "4e", 0.418, 0.2478, 0.5228], ["C", "4e", 0.0564, 0.5594, 0.9012], ["C", "4e", 0.1251, 0.6128, 0.7921], ["C", "4e", 0.1179, 0.0096, 0.6682], ["C", "4e", 0.1724, 0.5528, 0.0684], ["C", "4e", 0.2422, 0.0302, 0.8474], ["C", "4e", 0.3441, 0.6266, 0.1367], ["O", "4e", 0.0448, 0.6997, 0.7016], ["O", "4e", 0.2103, 0.5267, 0.4478], ["O", "4e", 0.2615, 0.5549, 0.7993], ["O", "4e", 0.3283, 0.7317, 0.0761], ["O", "4e", 0.3664, 0.1088, 0.8829], ["O", "4e", 0.3871, 0.1718, 0.559], ["O", "4e", 0.4899, 0.5845, 0.2482]], "relaxed_in": "r²SCAN+rVV10", "starting_structure": "a measured one from the Crystallography Open Database"}, "ground_state": {"method": "r²SCAN+rVV10", "program": "our DFT code", "energy_above_hull_meV_per_atom": 123, "magnetic_order": "antiferromagnetic"}, "notes_on_the_results": {"notes": ["What a shell has below the lowest energy that is counted, as in the 2s bands of N, O and F, is left out, so its count can be short. That limit may run through a band here, so the marks and centres of H 1s and C 2p may depend on it.", "The highest energy at which Rb 4p holds most of the states is −10.15 eV, with no empty range between that and the next filled states."]}, "run_times": {"this_property": ["Our DFT code, r²SCAN+rVV10 single point with density of states (68 atoms, 36 k-points, 280-point k-mesh for the density of states, spin-polarised): 22 min on 16 vCPUs (AMD EPYC)."]}}